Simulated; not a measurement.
{"material": "HfSeS on ZrSeS", "family": "stacked monolayers of transition-metal dichalcogenides", "design": {"first": "ZrSeS", "second": "HfSeS"}, "what": "The band offsets of one monolayer on another. The barrier for an electron is the second sheet's conduction edge less the first's, and for a hole the first's valence edge less the second's. Where a sheet's two faces are of different elements, the one named last faces the other sheet. A polar sheet's free structure may be given either way up. No sheet's stability was tested. Structures are Cartesian, in Å.", "method": "Each free sheet is relaxed in r²SCAN+rVV10 within its structure type, after a rough relaxation in PBEsol. Its band edges against the vacuum are HSE06's, with r²SCAN's shift by spin–orbit coupling. A slightly strained common cell, relaxed in r²SCAN+rVV10, adds the dipole that joining makes. It stands for a twisted or incommensurate stack, on which the spacing and binding depend. The sheets' mixing of states and screening of each other are left out, as are excitons, and an alloy is one ordered cell. All is in VASP, without spin polarisation.", "check_against_measurements": {"summary": "Five measured barriers for electrons, all between dichalcogenides of Mo, W or Pt, were missed by 0.07 eV on average, and the difference between two that share a sheet by 0.13 eV, against 0.29 for predicting no change. Three are differences of excitons' energies that neglect their binding, so are probably too small (Baranowski 2017, Catanzaro 2023, Zhao 2024), one is converted from a valence offset (Li 2021, with Goryca 2019's gaps), and the only one from tunnelling spectra was missed by 0.26 eV (Zhang 2025). No polar sheet, no sheet of Zr, Hf or Pd, and no gap or binding energy was checked.", "properties": {"barrier for electrons": {"bar": "missed, with only five measured junctions and four independent changes, where it asks for six of each (their error in a change was 0.13 eV, against 0.29 for predicting none)", "least_change_taken_as_resolved": "0.3 eV"}}, "failed": {"barrier for holes": "an error in a change of 1.12 eV, against a bar of 0.35 and 1.07 for predicting no change, mostly through three doubtful measurements among nine"}}, "caution": "Some of these results are doubtful; see the notes after them.", "first": {"name": "ZrSeS", "formula": "ZrSeS", "structure_type": "octahedra, like CdI₂", "edges_against_the_facing_vacuum_eV": {"r2SCAN": {"valence": -6.17, "conduction": -5.092}, "HSE06": {"valence": -6.421, "conduction": -4.932}, "HSE06_with_spin_orbit_shift": {"valence": -6.305, "conduction": -4.929}}, "edges_in_this_cell's_zone": ["Γ", "M"], "gap_eV": 1.376, "least_direct_gap_eV": 1.981, "vacuum_rise_from_far_to_facing_side_eV": -0.084, "before_relaxing": {"symbols": ["S", "Zr", "Se"], "cell": [[3.6751, 0.0, 0.0], [-1.83755, 3.18273, 0.0], [0.0, 0.0, 17.151943]], "positions": [[-0.0, 2.12182, 7.0], [0.0, 0.0, 8.450097], [1.83755, 1.06091, 10.151943]]}, "relaxed": {"symbols": ["S", "Zr", "Se"], "cell": [[3.73564, 0.0, 0.0], [-1.86782, 3.235159, 0.0], [0.0, 0.0, 17.006284]], "positions": [[-0.0, 2.156773, 7.0], [-0.0, 0.0, 8.38677], [1.86782, 1.078386, 10.006284]]}}, "second": {"name": "HfSeS", "formula": "HfSeS", "structure_type": "octahedra, like CdI₂", "edges_against_the_facing_vacuum_eV": {"r2SCAN": {"valence": -6.076, "conduction": -4.917}, "HSE06": {"valence": -6.325, "conduction": -4.769}, "HSE06_with_spin_orbit_shift": {"valence": -6.178, "conduction": -4.767}}, "edges_in_this_cell's_zone": ["Γ", "M"], "gap_eV": 1.411, "least_direct_gap_eV": 2.289, "vacuum_rise_from_far_to_facing_side_eV": -0.069, "before_relaxing": {"symbols": ["S", "Hf", "Se"], "cell": [[3.6465, 0.0, 0.0], [-1.82325, 3.157962, 0.0], [0.0, 0.0, 17.129279]], "positions": [[-0.0, 2.105308, 7.0], [0.0, 0.0, 8.438812], [1.82325, 1.052654, 10.129279]]}, "relaxed": {"symbols": ["S", "Hf", "Se"], "cell": [[3.689182, 0.0, 0.0], [-1.844591, 3.194925, 0.0], [0.0, 0.0, 16.992775]], "positions": [[-0.0, 2.12995, 7.0], [-0.0, 0.0, 8.385896], [1.844591, 1.064975, 9.992775]]}}, "alignment": "type II, with electrons in ZrSeS and holes in HfSeS, 1.27 eV apart", "barriers_from_first_into_second_eV": {"electron": 0.138, "hole": -0.103}, "stack": {"principal_strains": [[-0.0062, -0.0062], [0.0063, 0.0063]], "spacing_A": 3.307, "rigid_binding_meV_per_A2": 13.48, "rise_of_second_sheet_by_the_dipole_eV": -0.024, "before_relaxing": {"symbols": ["S", "Zr", "Se", "S", "Zr", "Se", "S", "Zr", "Se", "S", "Zr", "Se", "S", "Zr", "Se", "S", "Zr", "Se", "S", "Zr", "Se", "S", "Hf", "Se", "S", "Hf", "Se", "S", "Hf", "Se", "S", "Hf", "Se", "S", "Hf", "Se", "S", "Hf", "Se", "S", "Hf", "Se"], "cell": [[9.822308, 0.0, 0.0], [-4.911154, 8.506368, 0.0], [0.0, 0.0, 23.401059]], "positions": [[4.20956, 0.81013, 10.006284], [6.314341, 1.215195, 8.619514], [4.911155, 2.835456, 7.0], [3.507967, 4.455717, 10.006284], [5.612748, 4.860782, 8.619514], [4.209561, 6.481043, 7.0], [0.701593, 2.025326, 10.006284], [2.806374, 2.430391, 8.619514], [1.403187, 4.050652, 7.0], [2.806374, 8.101303, 10.006284], [0.0, 0.0, 8.619514], [8.419122, 1.620261, 7.0], [-0.0, 5.670912, 10.006284], [2.10478, 6.075977, 8.619514], [0.701594, 7.696238, 7.0], [7.015934, 3.240521, 10.006284], [-0.701593, 3.645586, 8.619514], [-2.10478, 5.265847, 7.0], [-3.507967, 6.886108, 10.006284], [-1.403187, 7.291173, 8.619514], [2.104781, 0.405065, 7.0], [2.41478, 5.435847, 13.408284], [1.713187, 7.461173, 14.79418], [0.31, 5.840912, 16.401059], [5.221154, 3.005456, 13.408284], [4.519561, 5.030782, 14.79418], [3.116374, 3.410521, 16.401059], [8.027528, 0.575065, 13.408284], [7.325935, 2.600391, 14.79418], [5.922748, 0.98013, 16.401059], [-1.093187, 4.220652, 13.408284], [-1.79478, 6.245977, 14.79418], [6.624341, 4.625717, 16.401059], [1.713187, 1.790261, 13.408284], [1.011594, 3.815586, 14.79418], [-0.391593, 2.195326, 16.401059], [-0.391593, 7.866238, 13.408284], [3.817967, 1.385195, 14.79418], [-2.496374, 8.271303, 16.401059], [5.922748, 6.651043, 13.408284], [0.31, 0.17, 14.79418], [3.817967, 7.056108, 16.401059]]}, "relaxed": {"symbols": ["S", "Zr", "Se", "S", "Zr", "Se", "S", "Zr", "Se", "S", "Zr", "Se", "S", "Zr", "Se", "S", "Zr", "Se", "S", "Zr", "Se", "S", "Hf", "Se", "S", "Hf", "Se", "S", "Hf", "Se", "S", "Hf", "Se", "S", "Hf", "Se", "S", "Hf", "Se", "S", "Hf", "Se"], "cell": [[9.822308, 0.0, 0.0], [-4.911154, 8.506368, 0.0], [0.0, 0.0, 23.304373]], "positions": [[4.210096, 0.813521, 10.028267], [6.313499, 1.214673, 8.629725], [4.911375, 2.835446, 7.000677], [3.510133, 4.452342, 10.028059], [5.613458, 4.859981, 8.629076], [4.209461, 6.480225, 7.000177], [0.695921, 2.025356, 10.023423], [2.806512, 2.431377, 8.629302], [1.40349, 4.050977, 7.000179], [2.806207, 8.096852, 10.023179], [-0.0002, 0.000372, 8.627612], [8.418073, 1.620174, 7.000018], [0.000853, 5.672152, 10.028063], [2.105013, 6.075382, 8.629288], [0.700854, 7.696492, 7.0], [7.015108, 3.240589, 10.029685], [-0.70269, 3.645261, 8.629452], [-2.104401, 5.264991, 7.000125], [-3.505047, 6.889017, 10.015989], [-1.402548, 7.291952, 8.629113], [2.105243, 0.406166, 7.00013], [2.412645, 5.437483, 13.330101], [1.712509, 7.460466, 14.706137], [0.309421, 5.840554, 16.304373], [5.219903, 3.00512, 13.32755], [4.519177, 5.029921, 14.706544], [3.116438, 3.410586, 16.303648], [8.028622, 0.58071, 13.335045], [7.325867, 2.600758, 14.705798], [5.922902, 0.980127, 16.303191], [-1.093323, 4.220885, 13.328061], [-1.793799, 6.245649, 14.70637], [6.62421, 4.625189, 16.303304], [1.717512, 1.78805, 13.335022], [1.011182, 3.81622, 14.705508], [-0.390794, 2.195984, 16.303525], [-0.38982, 7.863893, 13.330384], [3.818263, 1.385615, 14.706171], [-2.495937, 8.271142, 16.303096], [5.920815, 6.648994, 13.342291], [0.309721, 0.170321, 14.707405], [3.817163, 7.056402, 16.303313]]}}, "notes_on_the_results": {"warnings": ["One barrier is too near zero for this method to settle the type of alignment."]}, "run_times": ["r²SCAN+rVV10 relaxation of a free sheet in VASP, on 9×9 k-points, 2 runs (3 atoms): 398 to 1,118 s each on 16 vCPUs (AMD EPYC).", "r²SCAN and HSE06 bands of a free sheet in VASP, on 12×12 k-points, 2 runs (3 atoms): 125 to 145 s each on 16 vCPUs (Intel Xeon).", "r²SCAN bands of a free sheet with spin–orbit coupling in VASP, on 24×24 k-points, 2 runs (3 atoms): 272 to 318 s each on 16 vCPUs (AMD EPYC, Intel Xeon).", "r²SCAN+rVV10 search for the stack's spacing in VASP, on 3×3 k-points (42 atoms): 3,890 s on 16 vCPUs (Intel Xeon).", "r²SCAN+rVV10 relaxation of the stack in VASP, on 3×3 k-points (42 atoms): 1,545 s on 16 vCPUs (AMD EPYC).", "r²SCAN+rVV10 energy and dipole of the stack in VASP, on 3×3 k-points (42 atoms): 1,006 s on 16 vCPUs (AMD EPYC).", "r²SCAN+rVV10 energy and dipole of the stack's lower sheet in VASP, on 3×3 k-points (21 atoms): 491 s on 16 vCPUs (AMD EPYC).", "r²SCAN+rVV10 energy and dipole of the stack's upper sheet in VASP, on 3×3 k-points (21 atoms): 1,083 s on 16 vCPUs (AMD EPYC)."]}